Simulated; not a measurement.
{"formula": "LaPO4", "space_group": "P2_1/c", "property": "the thermal expansion, the Grüneisen parameter, and the volume and bulk modulus when warm", "method": {"name": "quasi-harmonic phonons, starting from the crystal as relaxed in r²SCAN", "program": "The DFT code; the learned potential PET-MAD; the learned potential PET-OMat", "settings": {"functional": "PBEsol", "axes": false}, "run_in": "PBEsol", "by_quantity": ["bulk modulus: PBEsol, Reuss's bound at 300 K, on the crystal relaxed again in that", "Grüneisen parameter: PBEsol, quasi-harmonic to first order, at 300 K, on the crystal relaxed again in that", "heat capacity: PBEsol, quasi-harmonic to first order, at constant pressure, with the electrons' part, if any, at 300 K, on the crystal relaxed again in that", "linear thermal expansion: PBEsol, quasi-harmonic to first order, at 300 K, on the crystal relaxed again in that; a mean over directions", "mean linear thermal expansion: PBEsol, quasi-harmonic to first order, on the crystal relaxed again in that; a mean over directions"], "in_general": "Phonons at a few wavevectors are calculated with the crystal pulled and pushed, after relaxing it in the chosen functional. Grüneisen's relation gives the expansion, at the volume of 0 K. Further anharmonicity and magnetic disorder are left out. For 50 simple crystals at 300 K, PBEsol and r²SCAN were typically 5–10% off measurement, and one time in ten a quarter off (Adachi, 2009; Corruccini and Gniewek, 1961; others). The DFT code gives the forces and stresses. Our own scripts take the compliance and the phonons by finite differences, and sum over the modes. Learned potentials, on structures that they relaxed, usually guide the choice of wavevectors and swelling.", "caveats": ["Learned potentials only chose its wavevectors and screened its stability.", "This first-order formula was chosen here over the full quasi-harmonic one because it matched measured expansions better, and this crystal may have been among those compared."]}, "caution": "Some of these results are doubtful; see the notes after them.", "structure": {"cell": {"a": 6.511, "b": 7.098, "c": 8.299, "beta": 126.42}, "sites": [["La", "4e", 0.1818, 0.16, 0.2826], ["P", "4e", 0.3078, 0.6637, 0.1953], ["O", "4e", 0.1172, 0.6694, 0.6194], ["O", "4e", 0.1959, 0.5078, 0.2507], ["O", "4e", 0.3292, 0.6074, 0.0264], ["O", "4e", 0.4187, 0.215, 0.1291]], "relaxed_in": "r²SCAN", "starting_structure": "a measured one from the Crystallography Open Database"}, "values": {"mean_linear_thermal_expansion_at_300_K_by_PBEsol_in_10⁻⁶/K": 8.5, "mean_linear_thermal_expansion_from_300_to_1000_K_by_PBEsol_in_10⁻⁶/K": 9.6, "mean_Grüneisen_parameter_at_300_K_by_PBEsol": 1.22, "thermal_pressure_coefficient_at_300_K_by_PBEsol_in_MPa/K": 2.74, "Reuss_bulk_modulus_at_300_K_by_PBEsol_in_GPa": "104.9 (and 111.2 at 0 K without vibrations)", "heat_capacity_at_constant_pressure_at_300_K_by_PBEsol_in_J/(K·mol_of_atoms)": 17.4, "volume_at_300_K_with_vibrations_by_PBEsol_in_Å³_per_atom": "12.8 (and 12.65 without them)", "mean_linear_thermal_expansion_at_300_K_in_the_full_quasi-harmonic_approximation_by_PBEsol_in_10⁻⁶/K": 8.9, "share_of_the_positive_part_of_the_expansion_at_300_K_that_modes_with_a_negative_Grüneisen_parameter_cancel_by_PBEsol_in_%": 0}, "notes_on_the_results": {"notes": ["Thermal expansion, quasi-harmonic to first order, in the DFT code with PBEsol, after relaxing the crystal again in that method, to 12.65 Å³ per atom. The phonons are frozen waves at one special wavevector, in a supercell of 48 atoms, with the crystal pulled and pushed by up to 0.8%. The wavevectors were chosen by the learned potentials PET-MAD and PET-OMat, which give 8.3 and 9.8 × 10⁻⁶/K for the mean coefficient, on structures that the potentials relaxed and DFT didn't. In our tests on smaller cells such a set typically missed a denser one's mean coefficient by 1%, and one time in ten by 4%.", "At 300 K the mean linear coefficient is 8.5 × 10⁻⁶/K. The mean coefficient is 5.0 at 100 K, 7.5 at 200 K, 9.0 at 400 K, 9.4 at 500 K, 9.8 at 700 K, 10.0 at 1000 K and 10.1 at 1300 K, and averages 9.6 from 300 to 1000 K. The modes and the stiffness are kept as at 0 K, so a real crystal's coefficient usually rises further when hot.", "At 300 K the coefficient is the mean Grüneisen parameter, 1.22, times the heat capacity, 2.24 J/(K cm³), over three times the bulk modulus, 107.6 GPa by Reuss's bound, all at the volume that zero-point motion gives at 0 K. The first two multiply to the thermal pressure coefficient, by which the pressure rises at fixed volume: 2.74 MPa/K. The full quasi-harmonic approximation, which lets the crystal soften as it swells and here, as a simplification, takes each frequency as a straight line in the strain, gives 8.9 × 10⁻⁶/K, and in insulators tends to overshoot.", "The lowest third of the modes, at 145 cm⁻¹ on average and with 45% of their kinetic energy on O, have a Grüneisen parameter of 1.57, and add 5.1 × 10⁻⁶/K to the mean coefficient. For the middle third (345 cm⁻¹, 83% on O) those are 1.12 and 3.0, and for the highest (851 cm⁻¹, 71% on O) 0.41 and 0.4. In our test, a finer set of wavevectors typically moved such a parameter by under 0.1, but by up to 0.4, and a frequency by up to 6%. No mode at these wavevectors has a negative Grüneisen parameter.", "Zero-point motion changes the static crystal's volume by +0.65%, and warming to 300 K by a further +0.50%, which makes 12.80 Å³ per atom. That takes the bulk modulus from the static crystal's 111.2 GPa to 104.9. The heat capacity at 300 K is 17.2 J/(K·mol of atoms) at constant volume, and 17.4 at constant pressure.", "The calculated modes' frequencies follow, in cm⁻¹ at the volume of 0 K, with each one's Grüneisen parameter under an even pressure in brackets. At q = (1/2, 1/2, 0): 2 × 87 (2.87), 2 × 96 (2.53), 2 × 106 (1.37), 2 × 116 (1.63), 2 × 126 (1.41), 2 × 140 (1.16), 2 × 154 (1.63), 2 × 162 (0.66), 2 × 165 (1.53), 2 × 186 (1.12), 2 × 196 (1.28), 2 × 201 (1.59), 2 × 211 (2.28), 2 × 230 (1.44), 2 × 242 (1.24), 2 × 256 (1.96), 2 × 265 (1.58), 2 × 282 (1.18), 2 × 368 (0.85), 2 × 375 (0.65), 2 × 433 (0.44), 2 × 451 (0.49), 2 × 509 (0.17), 2 × 518 (0.19), 2 × 533 (0.38), 2 × 540 (0.38), 2 × 596 (0.29), 2 × 609 (0.32), 2 × 922 (0.46), 2 × 926 (0.50), 2 × 959 (0.41), 2 × 974 (0.55), 2 × 993 (0.54), 2 × 1020 (0.61), 2 × 1044 (0.53), 2 × 1097 (0.48). Here q is in the reciprocal axes of the conventional cell.", "In DFT the crystal is stable at the wavevectors that were calculated, near the volume that zero-point motion gives it, and hasn't been tested elsewhere. It is stable throughout the zone in the learned potentials PET-MAD and PET-OMat, on structures that the potentials relaxed and DFT didn't. Left out are defects, melting and other changes of phase, and any anharmonicity beyond the modes' shift with strain."], "on_the_method": {"caveats": ["The wavevectors were chosen by the learned potentials PET-MAD and PET-OMat, which give 8.3 and 9.8 × 10⁻⁶/K for the mean coefficient, on structures that the potentials relaxed and DFT didn't. In our tests on smaller cells such a set typically missed a denser one's mean coefficient by 1%, and one time in ten by 4%.", "For the middle third (345 cm⁻¹, 83% on O) those are 1.12 and 3.0, and for the highest (851 cm⁻¹, 71% on O) 0.41 and 0.4. In our test, a finer set of wavevectors typically moved such a parameter by under 0.1, but by up to 0.4, and a frequency by up to 6%."]}}, "run_times": {"this_calculation": ["PBEsol single point, 50 runs (24 atoms): from 7 s (36 k-points) to 48 s (126 k-points) on 4 vCPUs (Intel Xeon), summing to 22 min.", "PBEsol single point, 36 runs (48 atoms, 3×3×3 k-mesh): 11 to 48 s each on 16 vCPUs, summing to 11 min.", "PBEsol relaxation (24 atoms, 36 k-points, 7 steps): 16 s on 16 vCPUs (AMD EPYC).", "The learned potential PET-MAD, relaxation, and quasi-harmonic phonons in supercells (24-atom unit cell): 7.4 min on 4 vCPUs (AMD EPYC).", "The learned potential PET-OMat, relaxation, and quasi-harmonic phonons in supercells (24-atom unit cell): 5.0 min on 4 vCPUs (AMD EPYC).", "Together these used 5.2 vCPU-hours."]}}